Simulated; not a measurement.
{"formula": "Cs3Th2PuSe6", "space_group": "C2/m", "property": "band gap", "method": {"name": "HSE06, without phonons or spin–orbit coupling", "program": "dft", "known_error": "In our tests HSE06 left no gap in two magnets that are measured to have one of about 1 eV or more."}, "notes": ["The calculation keeps the crystal's symmetry, so it could miss a gap that needs orbitals or charges to order, or atoms to pair.", "The remaining notes are on the crystal's structure and ground state.", "A partly filled 5f shell has several states in r²SCAN, and a calculation can end in one that is up to 0.1 eV per atom above the lowest, with another gap and another ranking of the magnetic orders. In our tests, r²SCAN's volumes for metals with moments on plutonium ran from 6% too small to 10% too large.", "The ground state's moments on plutonium are the spins alone, without the orbital moments that spin–orbit coupling brings. The real moments on plutonium, and their order, may be quite different, and in many such metals they vanish.", "DFT can miss strong correlation in the 5f bands of plutonium, so the real states at the Fermi level may be quite different.", "r²SCAN+rVV10 can give a metal moments that are too large, or that the real one lacks, and can choose the wrong order."], "structure": {"cell": {"a": 7.47, "b": 12.933, "c": 8.738, "beta": 106.54}, "sites": [["Cs", "2a", 0, 0, 0], ["Cs", "4g", 0, 0.3349, 0], ["Th", "4h", 0, 0.1669, 0.5], ["Pu", "2d", 0, 0.5, 0.5], ["Se", "4i", 0.2255, 0, 0.6932], ["Se", "8j", 0.2342, 0.3307, 0.694]], "relaxed_in": "r²SCAN+rVV10", "starting_structure": "a calculated one from the Alexandria database"}, "values": {"band_gap_eV": 0.0}, "ground_state": {"method": "r²SCAN+rVV10", "program": "dft", "energy_above_hull_meV_per_atom": 12, "band_gap_eV": 0.0, "band_gap_with_spin_orbit_eV": 0.0, "magnetic_order": "ferromagnetic"}, "notes_on_the_results": {"notes": ["Neither spin has a gap at the Fermi level in HSE06.", "The remaining notes are on the crystal's structure and ground state.", "Spin–orbit coupling takes the ground state's density of states at the Fermi level from 0.39 to 0.53 per eV per atom."]}, "run_times": {"this_property": ["HSE06 single point with band energies, 2 runs (12 atoms, 45 k-points, bands at 11 k-points, spin-polarised): 12 to 13 min each on 32 vCPUs (Intel Xeon).", "PBEsol+U single point, 3 runs (12 atoms, 8 k-points, spin-polarised): 24 to 96 s each on 4 vCPUs (Intel Xeon), summing to 2.6 min.", "PBEsol+U search for the lowest filling of the orbitals (12 atoms, 8 k-points, spin-polarised, light settings): 65 s on 4 vCPUs (Intel Xeon).", "Together these used 14 vCPU-hours."]}}